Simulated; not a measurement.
{"formula": "CaAl12O19", "space_group": "P6_3mc", "property": "Bader charges", "method": {"name": "r²SCAN, with Bader's analysis of the density", "program": "our DFT code", "known_error": "In our tests on over 100 crystals, our DFT code's and VASP's mean charges of an element differed by 0.01 e in the median, and by about 0.3 e at most, in perchlorates, where our DFT code's match a calculation with all the electrons."}, "notes": ["A Bader charge is not an oxidation state: in a salt it's usually smaller, and in an alloy it also counts how the atoms share the space.", "Our own script averages the atoms' charges, and gives any maximum of the density on a bond between two like atoms of a non-metal or metalloid to those atoms.", "The remaining notes are on the crystal's structure and ground state.", "The gap in r²SCAN is typically 20 to 30% too narrow, by our tests."], "values": {"mean_charges_e": {"Ca": 1.65, "Al": 2.58, "O": -1.72}, "mean_basin_volumes_Å3": {"Ca": 12.4, "Al": 3.2, "O": 12.7}}, "structure": {"cell": {"a": 5.557, "c": 21.905}, "sites": [["Ca", "2b", "1/3", "2/3", 0.0007], ["Al", "2a", 0, 0, 0.0143], ["Al", "2a", 0, 0, 0.2553], ["Al", "2b", "1/3", "2/3", 0.2832], ["Al", "2b", "1/3", "2/3", 0.4466], ["Al", "2b", "1/3", "2/3", 0.5644], ["Al", "2b", "1/3", "2/3", 0.7271], ["Al", "6c", 0.1677, 0.8323, 0.8645], ["Al", "6c", 0.1693, 0.8307, 0.1463], ["O", "2a", 0, 0, 0.1048], ["O", "2a", 0, 0, 0.4027], ["O", "2b", "1/3", "2/3", 0.2005], ["O", "2b", "1/3", "2/3", 0.8097], ["O", "6c", 0.1547, 0.8453, 0.7026], ["O", "6c", 0.1556, 0.8444, 0.3067], ["O", "6c", 0.1811, 0.8189, 0.5059], ["O", "6c", 0.4965, 0.5035, 0.9047], ["O", "6c", 0.497, 0.503, 0.1064]], "relaxed_in": "r²SCAN", "starting_structure": "a calculated one from the Alexandria database"}, "ground_state": {"method": "r²SCAN", "program": "our DFT code", "energy_above_hull_meV_per_atom": 2, "magnetic_order": "none"}, "run_times": {"this_property": ["Our DFT code, r²SCAN single point with Bader charges (64 atoms, 98 k-points): 32 s on 16 vCPUs (AMD EPYC)."]}}